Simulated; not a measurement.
{"formula": "Li2O2", "space_group": "P6_3/mmc", "property": "Bader charges", "method": {"name": "r²SCAN, with Bader's analysis of the density", "program": "our DFT code", "known_error": "In our tests on over 100 crystals, our DFT code's and VASP's mean charges of an element differed by 0.01 e in the median, and by about 0.3 e at most, in perchlorates, where our DFT code's match a calculation with all the electrons."}, "notes": ["A Bader charge is not an oxidation state: in a salt it's usually smaller, and in an alloy it also counts how the atoms share the space.", "Our own script averages the atoms' charges, and gives any maximum of the density on a bond between two like atoms of a non-metal or metalloid to those atoms.", "The remaining notes are on the crystal's structure and ground state.", "The gap in r²SCAN is typically 20 to 30% too narrow, by our tests."], "values": {"mean_charges_e": {"Li": 0.89, "O": -0.89}, "mean_basin_volumes_Å3": {"Li": 2.8, "O": 13.1}}, "structure": {"cell": {"a": 3.112, "c": 7.595}, "sites": [["Li", "2a", 0, 0, 0], ["Li", "2c", "1/3", "2/3", 0.25], ["O", "4f", "1/3", "2/3", 0.6494]], "relaxed_in": "r²SCAN", "starting_structure": "a calculated one from the Materials Project"}, "ground_state": {"method": "r²SCAN", "program": "our DFT code", "energy_above_hull_meV_per_atom": 0, "magnetic_order": "none"}, "run_times": {"this_property": ["Our DFT code, r²SCAN single point with Bader charges (8 atoms, 720 k-points): 4 s on 4 vCPUs (Intel Xeon)."]}}